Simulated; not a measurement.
{"formula": "Tl4PoSe5", "space_group": "I4/m", "property": "band gap", "method": {"name": "HSE06, without phonons or spin–orbit coupling, but for the values that name the coupling", "program": "dft", "known_error": "In our tests HSE06 closed several narrow gaps, of up to 0.3 eV, and an optical one of 0.75 eV. A zero can also be false where the real crystal has a lower symmetry."}, "notes": ["The calculation keeps the crystal's symmetry, so it could miss a gap that needs orbitals or charges to order, or atoms to pair.", "The remaining notes are on the crystal's structure and ground state.", "Nearly all the compounds of Po from which the hull is built are copies of like elements' compounds, so a missing competing phase is likelier than usual."], "values": {"band_gap_eV": 0.0, "band_gap_with_spin_orbit_eV": 0.0}, "structure": {"cell": {"a": 9.653, "c": 5.987}, "sites": [["Tl", "8h", 0.1973, 0.4041, 0], ["Po", "2a", 0, 0, 0], ["Se", "2b", 0, 0, 0.5], ["Se", "8h", 0.0985, 0.7162, 0]], "relaxed_in": "r²SCAN+rVV10", "starting_structure": "a guess, made by putting other elements into another crystal's structure, with its cell estimated from like compounds, by learned potentials and a fit to DFT's volumes"}, "ground_state": {"method": "r²SCAN+rVV10", "program": "dft", "energy_above_hull_meV_per_atom": 35, "band_gap_eV": 0.0, "band_gap_with_spin_orbit_eV": 0.0, "magnetic_order": "none"}, "notes_on_the_results": {"notes": ["When HSE06 is made self-consistent with spin–orbit coupling, there is still no gap."]}, "run_times": {"this_property": ["HSE06 single point with band energies (10 atoms, 81 k-points, bands at 7 k-points): 83 s on 16 vCPUs (Intel Xeon).", "r²SCAN+SOC single point with band energies (10 atoms, 96 k-points, with a search for the band edges over many further k-points): 8.7 min on 16 vCPUs (Intel Xeon).", "HSE06+SOC single point with band energies (10 atoms, 81 k-points, bands at 3 k-points): 30 min on 32 vCPUs (Intel Xeon).", "r²SCAN single point, 2 runs (10 atoms): 10 s (32 k-points) and 70 s (320 k-points) on 4 vCPUs (Intel Xeon).", "r²SCAN single point with band energies (10 atoms, 160 k-points, bands at 112 k-points): 25 s on 16 vCPUs (Intel Xeon).", "Together these used 19 vCPU-hours."]}}